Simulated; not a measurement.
{"formula": "WMoSe4", "space_group": "P-6m2", "property": "effective masses", "method": {"name": "r²SCAN+rVV10 without spin–orbit coupling or phonons, as the bare bands' conductivity masses, averaged over each edge's carriers at 300 K", "program": "The DFT code and BoltzTraP2 26.3.1", "known_error": "In our tests against HSE06 with spin–orbit coupling, r²SCAN's mean masses were 8% off for the electrons of 12 semiconductors and 13% off for the holes of nine, which were mostly too light."}, "notes": ["A carrier's mass is the harmonic mean over directions.", "The distance to the next band is the least at one k-point, among the states within 0.1 eV of the edge.", "Spin–orbit coupling on its heavy atoms can change the masses markedly.", "Coordinates of k are in the reciprocal axes of the conventional cell."], "caution": "The crystal's structure or ground state is in some doubt; see the notes after the results.", "structure": {"cell": {"a": 3.302, "c": 13.122}, "sites": [["W", "1a", 0, 0, 0], ["Mo", "1d", "1/3", "2/3", 0.5], ["Se", "2g", 0, 0, 0.3736], ["Se", "2h", "1/3", "2/3", 0.1269]], "relaxed_in": "r²SCAN+rVV10", "starting_structure": "a calculated one from the Alexandria database"}, "values": {"electron_mass_mₑ": 0.6, "electron_masses_by_direction_mₑ": {"in the ab plane": 0.61, "along c": 0.58}, "electron_density_of_states_mass_mₑ": 2.0, "effective_density_of_conduction_states_at_300_K_per_cm3": 6.9e+19, "conduction_bottom_at": "near k = (0.18, 0.18, 0)", "distance_to_the_next_conduction_band_eV": 0.31, "hole_mass_mₑ": 0.92, "hole_masses_by_direction_mₑ": {"in the ab plane": 0.82, "along c": 1.2}, "hole_density_of_states_mass_mₑ": 0.91, "effective_density_of_valence_states_at_300_K_per_cm3": 2.2e+19, "valence_top_at": "Γ", "distance_to_the_next_valence_band_eV": 0.35}, "ground_state": {"method": "r²SCAN+rVV10", "program": "dft", "energy_above_hull_meV_per_atom": 1, "magnetic_order": "none"}, "notes_on_the_results": {"notes": ["The remaining notes are on the crystal's structure and ground state.", "At its size, the gap in r²SCAN+rVV10 is typically 20 to 40% too narrow, by our tests, and can be under half the real one."]}, "run_times": {"this_property": ["r²SCAN+rVV10 single point with band energies, 3 runs (6 atoms, 98 k-points): from 9 s (bands at 119 k-points) to 12 s (bands at 172 k-points) on 4 vCPUs (AMD EPYC), summing to 31 s.", "r²SCAN+rVV10 single point with band energies, 2 runs (6 atoms, 98 k-points, bands at 320 k-points): 8 to 12 s each on 16 vCPUs (AMD EPYC).", "BoltzTraP2, band interpolation and Boltzmann transport (6 atoms, 4 bands, 311 irreducible k-points): 8 s on 4 vCPUs (Intel Xeon).", "Together these used 7.9 vCPU-minutes."]}}